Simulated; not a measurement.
{"formula": "TiTaCrCo", "space_group": "F-43m", "property": "magnetic ground state among collinear orders", "method": {"name": "r²SCAN", "program": "dft", "known_error": "On metals of V to Ni other than oxides and halides in our tests, it told rightly whether a magnet has a net moment or is an antiferromagnet in 82 of 96, made strong magnets' net moments 14% too large on average, and gave moments to 13 of 22 that have no magnetic order. Its competing phases and elements may have used any of our builds. Put on one zero, their energies agreed within 0.13 meV per atom in nine of ten, but about one magnetic run in fifty ended in another state."}, "notes": ["The moments are spins alone, and a site's is that within a sphere whose radius is about 0.4 of its atom's shortest bond.", "The values with spin–orbit coupling rest on a further run, with no atom moved and the spins started along c. All the others leave it out.", "r²SCAN puts the magnetic metals Cr, Fe and Co too low in energy beside many of their compounds, so one that has been made can seem unstable, most of all where that element is among its competing phases.", "Plain r²SCAN's moments in the antiferromagnetic metals that we tested were about right where the measured ones are large, but 1 to 2 μB too high where those are about 2 μB or less. Plain r²SCAN also gives moments, small or large, to many metals that have no magnetic order."], "caution": "Some of these results are doubtful; see the notes after them.", "structure": {"cell": {"a": 6.046}, "sites": [["Ti", "4a", 0, 0, 0], ["Ta", "4b", 0.5, 0.5, 0.5], ["Cr", "4c", 0.25, 0.25, 0.25], ["Co", "4d", 0.75, 0.75, 0.75]], "relaxed_in": "r²SCAN", "starting_structure": "a calculated one from the Alexandria database"}, "values": {"magnetic_order": "antiferromagnetic", "kind_of_order_is_decided_in_this_method": true, "net_moment_μB_per_formula_unit": 0.0, "site_moments_μB": {"Cr": [0.38, -0.38], "Co": [1.08, -1.08]}, "with_spin_orbit": {"sizes_of_spin_moments_μB": {"Cr": 0.39, "Co": 1.07}}, "without_it_on_the_same_k_points": {"sizes_of_spin_moments_μB": {"Cr": 0.4, "Co": 1.08}}, "list_of_orders": [{"order": "the ground state's order (spins opposed in 1/3 of the Co–Cr pairs at 3.02 Å and 2/3 of the Co–Co pairs at 4.27 Å)", "energy_meV_per_magnetic_atom": -44}, {"order": "spins opposed in 2/3 of the Co–Co pairs at 4.27 Å (no moment on Cr)", "energy_meV_per_magnetic_atom": -2.1}, {"order": "parallel spins on Co with Cr opposed", "energy_meV_per_magnetic_atom": 0}]}, "ground_state": {"method": "r²SCAN", "program": "dft", "energy_above_hull_meV_per_atom": 115}, "notes_on_the_results": {"notes": ["By their coarse meshes of k-points, the list's energies can be several meV off.", "Spins are opposed in 2/3 of the Co–Co pairs at 4.27 Å and in none at 6.05 Å. The spins form alternating (100) layers, 3.0 Å apart.", "This is the lowest state found from ten collinear starts. The list's distances and energies, per Co, are from rougher runs with fewer k-points, on the structure relaxed from parallel spins. With the full k-points, and relaxed only where that promised a gain, this state lies 44 meV per Co below the state whose large Co spins are parallel. Relaxing this order promised next to no gain, so its structure is the one to which the parallel start relaxed. The list leaves out further states, from +43 up."]}}